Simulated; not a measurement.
{"formula": "MnFeAl4", "space_group": "P4/mmm", "property": "surface energy and work function", "of": {"face": "(1 0 0)", "terminations": ["FeAl2, with MnAl2 at 1.51 Å beneath it as cut", "MnAl2, with FeAl2 at 1.52 Å beneath it as cut"]}, "method": {"name": "r²SCAN on a slab", "program": "dft", "known_error": "In our r²SCAN tests on four faces of Fe and Ni, work functions were 0.25 to 1.0 eV too low, and Fe's mean surface energy matched measurement; other magnets' are untested."}, "notes": ["The slab was started in the crystal's magnetic order, and no other was tried at the face.", "The surface stress is rough: in our test on one face of a metal, it went from 0.8 to 1.9 N/m with the mesh and the thickness.", "The moments are sizes, for each element's outermost atoms, however deep those lie. Each is within a sphere whose radius is about 0.4 of its atom's shortest bond, so a change in that bond at the face changes the value by that alone.", "The cut breaks 26.5 Al–Al (2.69 to 3.03 Å), 15.2 Fe–Al (2.50 Å), 15.2 Mn–Al (2.57 to 2.58 Å) and 3.8 Mn–Mn (3.03 Å) bonds per nm², for the two new faces together.", "The slab's two sides differ, so its energy and stress are their means, and any pair of numbers is in the order of the terminations.", "The slab is bare and stoichiometric. A learned potential (PET-OMat) chose its cut and starting positions, from which r²SCAN relaxed it, with its middle held. A reconstruction may have been missed, and no other thickness was tried.", "The remaining notes are on the crystal's structure and ground state.", "r²SCAN puts the magnetic metals Cr, Fe and Co too low in energy beside many of their compounds, so one that has been made can seem unstable, most of all where that element is among its competing phases.", "r²SCAN can give a metal moments that are too large, or that the real one lacks, and can choose the wrong order."], "values": {"mean_surface_energy_J_per_m2": 1.98, "work_function_eV": [4.16, 3.83], "mean_tensile_surface_stress_averaged_over_directions_N_per_m": 2.1, "outer_atoms_move_out_from_slab_middle_A": [{"Fe": 0.1, "Al": 0.08}, {"Mn": 0.16, "Al": -0.03}], "moment_within_spheres_of_topmost_atoms_μB": [{"Fe": 2.8, "Mn": 3.02}, {"Fe": 1.49, "Mn": 3.75}], "their_moment_within_spheres_in_the_crystal_μB": [{"Fe": 0.97, "Mn": 2.89}, {"Fe": 0.97, "Mn": 2.89}]}, "structure": {"cell": {"a": 3.03, "c": 8.708}, "sites": [["Mn", "1a", 0, 0, 0], ["Fe", "1d", 0.5, 0.5, 0.5], ["Al", "2g", 0, 0, 0.3519], ["Al", "2h", 0.5, 0.5, 0.1649]], "relaxed_in": "r²SCAN", "starting_structure": "a calculated one from the Open Quantum Materials Database", "slab": {"atoms": 96, "thickness_A": 12.1, "surface_cell": {"a": 6.06, "b": 17.42, "gamma": 90.0}}}, "ground_state": {"method": "r²SCAN", "program": "dft", "energy_above_hull_meV_per_atom": 35, "magnetic_order": "antiferromagnetic"}, "run_times": {"this_property": ["The learned potential PET-OMat, first guess at the structure, which DFT may not use (24 atoms): 11 s on 4 vCPUs (AMD EPYC).", "The learned potential PET-OMat, screening and relaxations of candidate slabs, 4 runs: from 49 s (at most 96 atoms, 1 face) to 2.3 min (at most 96 atoms, 9 faces) on 16 vCPUs, summing to 5.7 min.", "r²SCAN relaxation in a fixed cell (24 atoms, 81 k-points, spin-polarised, cell with vacuum, 5 steps): 68 s on 4 vCPUs (AMD EPYC 9R45).", "r²SCAN single point (24 atoms, 169 k-points, spin-polarised, cell with vacuum): 79 s on 4 vCPUs (AMD EPYC 9R45).", "r²SCAN single point (24 atoms, 676 k-points, spin-polarised): 4 s on one H100 GPU.", "r²SCAN relaxation in a fixed cell, 2 runs (96 atoms, spin-polarised, cell with vacuum): 3.1 min (12 k-points, 6 steps) and 8.3 min (18 k-points, 9 steps) on 16 vCPUs (Intel Xeon).", "r²SCAN single point, 4 runs (spin-polarised): from 2.8 min (24 atoms, 621 k-points) to 5.5 min (96 atoms, 36 k-points, cell with vacuum) on 16 vCPUs (Intel Xeon), summing to 15 min.", "Together these used 8.7 vCPU-hours and 4 s of an H100.", "These runs were for 3 cuts of its faces together."]}}